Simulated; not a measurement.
{"series": "Wet etching by water, with 3 further water molecules: Si–SiH₃, with OH or SiH₃ on the centre", "what_changes": "the number of SiH₃ groups on the centre", "about": "These values are gathered from the members' own records, and the series may have further members that aren't given here. A pair of members is compared in the methods that have both. The methods disagree on it if two put it in opposite orders, each by more than any stated margin, and it's otherwise too close to tell if one is within that margin. Signs are counted likewise. A percentage is null where the mean size is within the margin. Agreement between methods doesn't show that they're right.", "quantities": [{"quantity": "the free-energy barrier at 25 °C, in kJ/mol, as the largest rise from the separate reactants, their complex or an intermediate", "methods_and_checks": ["Each cluster is a free molecule, whose name gives the bond that breaks after a dash, or as atoms 1 and 2 of its SMILES, and one step's rate isn't a film's etch rate. The functionals' values are def2-TZVPD single points by PySCF 2.15.1, in SMD water unless another continuum is named, on B3LYP-D4's structures, which a learned potential proposed, and with B3LYP-D4's vibrations. Any CCSD(T) is Psi4 1.11's DLPNO, with MP2's correction to the basis limit and ωB97M-V's solvation. The separate reactants are the cluster alone, and the etchant with its waters, each at 1 mol/L but for water, which is pure. Every method's barrier is along the path whose top is the lowest found by ωB97M-V, though it may start from a minimum beside that path, and every method's highest free energy is on that same path, which needn't be the lowest by the other methods. These calculations missed their check against measurements. ωB97M-V's barriers are 13 kJ/mol (17%) off on average for molecules in water, and order 49 of 53 clearly different pairs rightly, but its differences are about as far off as the measured ones are large. Against films' etch rates it's 27 kJ/mol (30%) off for Si, Ge and their compounds, and 44 (54%) too low for metals' oxides. It orders only 24 of 35 clear pairs of films rightly, and wrongly makes nitride faster than silica in dilute HF, and Ge slower than Si in H₂O₂."], "members": [{"member": "Si(OH)₃–SiH₃", "note": "Associative.", "ωB97M-V": 97.6, "PBE0-D3(BJ)": 94.2, "r²SCAN-D4": 89.8, "LC-ωPBE-D3(BJ)": 112.4, "CCSD(T)": 111.8, "ωB97M-V in C-PCM": 103.9}, {"member": "Si(SiH₃)(OH)₂–SiH₃", "note": "Direct.", "ωB97M-V": 86.9, "PBE0-D3(BJ)": 82.9, "r²SCAN-D4": 78.1, "LC-ωPBE-D3(BJ)": 101.0, "CCSD(T)": 100.7, "ωB97M-V in C-PCM": 93.7}, {"member": "Si(SiH₃)₂(OH)–SiH₃", "note": "Associative.", "ωB97M-V": 105.1, "PBE0-D3(BJ)": 104.5, "r²SCAN-D4": 101.2, "LC-ωPBE-D3(BJ)": 119.3, "CCSD(T)": 119.2, "ωB97M-V in C-PCM": 115.5}, {"member": "Si(SiH₃)₃–SiH₃", "note": "Direct.", "ωB97M-V": 155.4, "PBE0-D3(BJ)": 151.0, "r²SCAN-D4": 150.6, "LC-ωPBE-D3(BJ)": 167.7, "ωB97M-V in C-PCM": 168.0}], "agreement": {"margin": 4.0, "all methods": {"on_each_member's_sign": {"agree": 4, "disagree": 0}, "on_each_pair's_order": {"agree": 6, "disagree": 0}}, "PBE0-D3(BJ) against ωB97M-V": {"on_each_member's_sign": {"agree": 4, "disagree": 0}, "on_each_pair's_order": {"agree": 6, "disagree": 0}, "mean_difference": -3.1, "mean_absolute_difference_as_percent_of_the_mean_size": 2.8, "mean_absolute_difference_in_changes_between_members_as_percent_of_their_mean_size": 5.6}, "r²SCAN-D4 against ωB97M-V": {"on_each_member's_sign": {"agree": 4, "disagree": 0}, "on_each_pair's_order": {"agree": 6, "disagree": 0}, "mean_difference": -6.33, "mean_absolute_difference_as_percent_of_the_mean_size": 5.7, "mean_absolute_difference_in_changes_between_members_as_percent_of_their_mean_size": 8.3}, "LC-ωPBE-D3(BJ) against ωB97M-V": {"on_each_member's_sign": {"agree": 4, "disagree": 0}, "on_each_pair's_order": {"agree": 6, "disagree": 0}, "mean_difference": 13.8, "mean_absolute_difference_as_percent_of_the_mean_size": 12.4, "mean_absolute_difference_in_changes_between_members_as_percent_of_their_mean_size": 3.6}, "ωB97M-V in C-PCM against ωB97M-V": {"on_each_member's_sign": {"agree": 4, "disagree": 0}, "on_each_pair's_order": {"agree": 6, "disagree": 0}, "mean_difference": 9.03, "mean_absolute_difference_as_percent_of_the_mean_size": 8.1, "mean_absolute_difference_in_changes_between_members_as_percent_of_their_mean_size": 10.6}, "CCSD(T) against ωB97M-V": {"on_each_member's_sign": {"agree": 3, "disagree": 0}, "on_each_pair's_order": {"agree": 3, "disagree": 0}, "mean_difference": 14.0, "mean_absolute_difference_as_percent_of_the_mean_size": 14.5, "mean_absolute_difference_in_changes_between_members_as_percent_of_their_mean_size": 2.2}}}, {"quantity": "the path's highest free energy above the separate reactants at 25 °C, in kJ/mol", "methods_and_checks": ["Each cluster is a free molecule, whose name gives the bond that breaks after a dash, or as atoms 1 and 2 of its SMILES, and one step's rate isn't a film's etch rate. The functionals' values are def2-TZVPD single points by PySCF 2.15.1, in SMD water unless another continuum is named, on B3LYP-D4's structures, which a learned potential proposed, and with B3LYP-D4's vibrations. Any CCSD(T) is Psi4 1.11's DLPNO, with MP2's correction to the basis limit and ωB97M-V's solvation. The separate reactants are the cluster alone, and the etchant with its waters, each at 1 mol/L but for water, which is pure. Every method's barrier is along the path whose top is the lowest found by ωB97M-V, though it may start from a minimum beside that path, and every method's highest free energy is on that same path, which needn't be the lowest by the other methods. These calculations missed their check against measurements. ωB97M-V's barriers are 13 kJ/mol (17%) off on average for molecules in water, and order 49 of 53 clearly different pairs rightly, but its differences are about as far off as the measured ones are large. Against films' etch rates it's 27 kJ/mol (30%) off for Si, Ge and their compounds, and 44 (54%) too low for metals' oxides. It orders only 24 of 35 clear pairs of films rightly, and wrongly makes nitride faster than silica in dilute HF, and Ge slower than Si in H₂O₂."], "members": [{"member": "Si(OH)₃–SiH₃", "ωB97M-V": 97.6, "PBE0-D3(BJ)": 94.2, "r²SCAN-D4": 89.8, "LC-ωPBE-D3(BJ)": 112.4, "CCSD(T)": 111.8, "ωB97M-V in C-PCM": 103.9}, {"member": "Si(SiH₃)(OH)₂–SiH₃", "ωB97M-V": 86.9, "PBE0-D3(BJ)": 82.9, "r²SCAN-D4": 78.1, "LC-ωPBE-D3(BJ)": 101.0, "CCSD(T)": 100.7, "ωB97M-V in C-PCM": 93.7}, {"member": "Si(SiH₃)₂(OH)–SiH₃", "ωB97M-V": 105.1, "PBE0-D3(BJ)": 104.5, "r²SCAN-D4": 101.2, "LC-ωPBE-D3(BJ)": 119.3, "CCSD(T)": 119.2, "ωB97M-V in C-PCM": 115.5}, {"member": "Si(SiH₃)₃–SiH₃", "ωB97M-V": 155.4, "PBE0-D3(BJ)": 151.0, "r²SCAN-D4": 150.6, "LC-ωPBE-D3(BJ)": 167.7, "ωB97M-V in C-PCM": 168.0}], "agreement": {"margin": 4.0, "all methods": {"on_each_member's_sign": {"agree": 4, "disagree": 0}, "on_each_pair's_order": {"agree": 6, "disagree": 0}}, "PBE0-D3(BJ) against ωB97M-V": {"on_each_member's_sign": {"agree": 4, "disagree": 0}, "on_each_pair's_order": {"agree": 6, "disagree": 0}, "mean_difference": -3.1, "mean_absolute_difference_as_percent_of_the_mean_size": 2.8, "mean_absolute_difference_in_changes_between_members_as_percent_of_their_mean_size": 5.6}, "r²SCAN-D4 against ωB97M-V": {"on_each_member's_sign": {"agree": 4, "disagree": 0}, "on_each_pair's_order": {"agree": 6, "disagree": 0}, "mean_difference": -6.33, "mean_absolute_difference_as_percent_of_the_mean_size": 5.7, "mean_absolute_difference_in_changes_between_members_as_percent_of_their_mean_size": 8.3}, "LC-ωPBE-D3(BJ) against ωB97M-V": {"on_each_member's_sign": {"agree": 4, "disagree": 0}, "on_each_pair's_order": {"agree": 6, "disagree": 0}, "mean_difference": 13.8, "mean_absolute_difference_as_percent_of_the_mean_size": 12.4, "mean_absolute_difference_in_changes_between_members_as_percent_of_their_mean_size": 3.6}, "ωB97M-V in C-PCM against ωB97M-V": {"on_each_member's_sign": {"agree": 4, "disagree": 0}, "on_each_pair's_order": {"agree": 6, "disagree": 0}, "mean_difference": 9.03, "mean_absolute_difference_as_percent_of_the_mean_size": 8.1, "mean_absolute_difference_in_changes_between_members_as_percent_of_their_mean_size": 10.6}, "CCSD(T) against ωB97M-V": {"on_each_member's_sign": {"agree": 3, "disagree": 0}, "on_each_pair's_order": {"agree": 3, "disagree": 0}, "mean_difference": 14.0, "mean_absolute_difference_as_percent_of_the_mean_size": 14.5, "mean_absolute_difference_in_changes_between_members_as_percent_of_their_mean_size": 2.2}}}, {"quantity": "the free energy of the whole reaction with the neutral reagent, between separate molecules with no explicit water at 25 °C, in kJ/mol", "methods_and_checks": ["Each cluster is a free molecule, whose name gives the bond that breaks after a dash, or as atoms 1 and 2 of its SMILES, and one step's rate isn't a film's etch rate. The functionals' values are def2-TZVPD single points by PySCF 2.15.1, in SMD water unless another continuum is named, on B3LYP-D4's structures, which a learned potential proposed, and with B3LYP-D4's vibrations. Any CCSD(T) is Psi4 1.11's DLPNO, with MP2's correction to the basis limit and ωB97M-V's solvation. The separate reactants are the cluster alone, and the etchant with its waters, each at 1 mol/L but for water, which is pure.", "Against eight measured equilibria, ωB97M-V's net reactions are 28 kJ/mol (109%) too favourable for the four in which HF replaces a borate's OH, and 6 (47%) off on average for the rest."], "members": [{"member": "Si(OH)₃–SiH₃", "ωB97M-V": -129.6, "PBE0-D3(BJ)": -109.9, "r²SCAN-D4": -124.5, "LC-ωPBE-D3(BJ)": -115.9, "CCSD(T)": -125.7, "ωB97M-V in C-PCM": -133.7}, {"member": "Si(SiH₃)(OH)₂–SiH₃", "ωB97M-V": -127.6, "PBE0-D3(BJ)": -106.6, "r²SCAN-D4": -122.2, "LC-ωPBE-D3(BJ)": -113.1, "CCSD(T)": -122.5, "ωB97M-V in C-PCM": -131.7}, {"member": "Si(SiH₃)₂(OH)–SiH₃", "ωB97M-V": -99.7, "PBE0-D3(BJ)": -76.8, "r²SCAN-D4": -91.1, "LC-ωPBE-D3(BJ)": -84.8, "CCSD(T)": -93.1, "ωB97M-V in C-PCM": -104.0}, {"member": "Si(SiH₃)₃–SiH₃", "ωB97M-V": -47.2, "PBE0-D3(BJ)": -25.9, "r²SCAN-D4": -39.5, "LC-ωPBE-D3(BJ)": -32.0, "CCSD(T)": -39.0, "ωB97M-V in C-PCM": -51.3}], "agreement": {"margin": 4.0, "all methods": {"on_each_member's_sign": {"agree": 4, "disagree": 0}, "on_each_pair's_order": {"agree": 5, "disagree": 0, "too_close_to_tell": 1}}, "PBE0-D3(BJ) against ωB97M-V": {"on_each_member's_sign": {"agree": 4, "disagree": 0}, "on_each_pair's_order": {"agree": 5, "disagree": 0, "too_close_to_tell": 1}, "mean_difference": 21.2, "mean_absolute_difference_as_percent_of_the_mean_size": 21.0, "mean_absolute_difference_in_changes_between_members_as_percent_of_their_mean_size": 3.6}, "r²SCAN-D4 against ωB97M-V": {"on_each_member's_sign": {"agree": 4, "disagree": 0}, "on_each_pair's_order": {"agree": 5, "disagree": 0, "too_close_to_tell": 1}, "mean_difference": 6.7, "mean_absolute_difference_as_percent_of_the_mean_size": 6.6, "mean_absolute_difference_in_changes_between_members_as_percent_of_their_mean_size": 4.7}, "LC-ωPBE-D3(BJ) against ωB97M-V": {"on_each_member's_sign": {"agree": 4, "disagree": 0}, "on_each_pair's_order": {"agree": 5, "disagree": 0, "too_close_to_tell": 1}, "mean_difference": 14.6, "mean_absolute_difference_as_percent_of_the_mean_size": 14.4, "mean_absolute_difference_in_changes_between_members_as_percent_of_their_mean_size": 1.8}, "CCSD(T) against ωB97M-V": {"on_each_member's_sign": {"agree": 4, "disagree": 0}, "on_each_pair's_order": {"agree": 5, "disagree": 0, "too_close_to_tell": 1}, "mean_difference": 5.95, "mean_absolute_difference_as_percent_of_the_mean_size": 5.9, "mean_absolute_difference_in_changes_between_members_as_percent_of_their_mean_size": 5.2}, "ωB97M-V in C-PCM against ωB97M-V": {"on_each_member's_sign": {"agree": 4, "disagree": 0}, "on_each_pair's_order": {"agree": 5, "disagree": 0, "too_close_to_tell": 1}, "mean_difference": -4.15, "mean_absolute_difference_as_percent_of_the_mean_size": 4.1, "mean_absolute_difference_in_changes_between_members_as_percent_of_their_mean_size": 0.2}}}]}